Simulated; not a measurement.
{"formula": "KMn8O16", "space_group": "P-1", "property": "orbital make-up of the electronic states", "method": {"name": "r²SCAN+U (U = 1.7 eV on Mn), with Löwdin's projections of the states", "program": "our DFT code", "known_error": "In our tests on eleven compounds of Cr to Ni, VASP's U, which acts on other orbitals than our DFT code's, gave the d states 1 to 9 points more of the valence edge, in one made the lowest empty state another band's, and moved the d states' centre up by up to 0.4 eV and the anion's p down by up to 0.6 in the five where those were compared, while another choice of orbitals often changes a share by 10 to 60% of itself."}, "notes": ["Our DFT code projects the states on free atoms' orbitals, made orthogonal by Löwdin's method, and our own script averages over energy, so counts and shares are approximate.", "A shell's centre is the mean energy of the middle 80% of its filled states, over all its element's atoms, and its marks are the means around their 10% and 90% points. Its count includes its share of the bonds, so a formally empty shell has one too.", "What a shell has below the lowest energy that is counted, as in the 2s bands of N, O and F, is left out, so its count can be short.", "Energies are from the Fermi level, and states are counted down to −12 eV, or −17 for K 3p. A shell may have gaps between its marks, so its centre is a mean and needn't be a level. Weight in a distant band can pull a mark far out, and the centre too.", "The U lowers the filled states of the shell that it acts on and raises the empty ones, so these figures depend on its size.", "Densities of states are of both spins, and are converged to about 5%, except beside narrow peaks and in dips. Those at the Fermi level are averaged over about 0.1 eV, so beside a steep edge they take in its tail.", "The empty d shell of K isn't projected on, though those of Ca, Sr and Ba are. So the other atoms' figures take in part of that weight, and can read up to about a fifth higher than they would beside one of those three.", "The rest of the states lies in shells that aren't named, such as most elements' outer s, or in no orbital, as between the atoms. Most metals' empty p shells aren't projected on, so their neighbours' counts and shares take in part of that weight.", "The remaining notes are on the crystal's structure and ground state.", "r²SCAN+U can choose the wrong magnetic order, or give one to a crystal that really has none."], "caution": "The crystal's structure or ground state is in some doubt; see the notes after the results.", "structure": {"cell": {"a": 5.74, "b": 7.098, "c": 7.073, "alpha": 87.27, "beta": 78.28, "gamma": 78.24}, "sites": [["K", "1a", 0, 0, 0], ["Mn", "2i", 0.0762, 0.1812, 0.5148], ["Mn", "2i", 0.1666, 0.5138, 0.8184], ["Mn", "2i", 0.3343, 0.4821, 0.1815], ["Mn", "2i", 0.4255, 0.8158, 0.4843], ["O", "2i", 0.0223, 0.6233, 0.2926], ["O", "2i", 0.1471, 0.3577, 0.047], ["O", "2i", 0.1644, 0.7068, 0.6245], ["O", "2i", 0.1694, 0.9531, 0.3589], ["O", "2i", 0.3218, 0.0532, 0.6425], ["O", "2i", 0.3294, 0.2943, 0.3784], ["O", "2i", 0.3496, 0.6405, 0.952], ["O", "2i", 0.4791, 0.3824, 0.7071]], "relaxed_in": "r²SCAN+U (U = 1.7 eV on Mn)", "starting_structure": "a calculated one from the Materials Project"}, "values": {"filled_shells": {"K 3p": {"electrons_per_atom": 6.0, "centre_eV": -12.68, "lower_mark_eV": -12.7, "upper_mark_eV": -12.6}, "Mn 3d": {"electrons_per_atom": 4.8, "centre_eV": -5.44, "lower_mark_eV": -7.6, "upper_mark_eV": -2.8}, "O 2p": {"electrons_per_atom": 4.9, "centre_eV": -4.62, "lower_mark_eV": -7.2, "upper_mark_eV": -2.4}}, "states_at_the_fermi_level_per_eV_per_atom": 0.19, "mean_states_per_eV_per_atom_in_ranges_from_the_fermi_level": {"−1.5 to 0 eV": 0.026, "−0.3 to 0 eV": 0.13, "0 to 0.3 eV": 0.13, "0 to 1.5 eV": 0.4}, "shares_at_the_fermi_level_percent": {"Mn 3d": 58, "O 2p": 34, "the rest": 7}, "states_at_the_fermi_level_per_eV_per_atom_of_its_element": {"Mn 3d": 0.35, "O 2p": 0.1}}, "ground_state": {"method": "r²SCAN+U", "program": "our DFT code", "energy_above_hull_meV_per_atom": 0, "magnetic_order": "ferrimagnetic", "kind_of_order_is_decided_in_this_method": false}, "notes_on_the_results": {"notes": ["Within 1.5 eV of the Fermi level the density of states, per eV and atom and averaged over about 0.1 eV, is highest (0.65) at +1.10 eV. Unaveraged, it is under 0.002, as in a gap or a very light band, from about −1.62 to −0.32 eV.", "The remaining notes are on the crystal's structure and ground state.", "The magnetic order is undecided, since the lowest states are too close to rank with confidence.", "The electrons with a U may settle in several states, and this is the lowest that a search found in this cell.", "The ground state's Fermi level lies about 0.3 eV above a gap of about 1.3 eV, with 1 electron between them for every 25 atoms.", "The crystal comes out as a metal with its U, which suits insulators: a U favours moments, and an order of charges or orbitals that would open a gap can be missed."]}, "run_times": {"this_property": ["Our DFT code, r²SCAN+U single point with density of states (25 atoms, 175 k-points, 1,200-point k-mesh for the density of states, spin-polarised): 12 min on 16 vCPUs (Intel Xeon)."]}}